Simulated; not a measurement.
{"series": "Ions by the loss of X from RuCl3X, in the gas", "what_changes": "the ligand X", "about": "These values are gathered from the members' own records, and the series may have further members that aren't given here. A pair of members is compared in the methods that have both. The methods disagree on it if two put it in opposite orders, each by more than any stated margin, and it's otherwise too close to tell if one is within that margin. Signs are counted likewise. A percentage is null where the mean size is within the margin. Agreement between methods doesn't show that they're right.", "quantities": [{"quantity": "the threshold at 0 K of dissociative attachment, with the electron on what is lost, in eV", "methods_and_checks": ["A threshold is the least energy that an electron has to bring for the parts at rest, with no barrier or resonance calculated, and a negative one means that the step gives out energy. Single points in PySCF, in a triple-zeta basis with diffuse functions (quadruple zeta for CCSD(T)), on ωB97X-D3(BJ) structures, with a shared spin–orbit shift and, unless the value is vertical, zero-point energy. A member may never have been made. Each ion has the lowest form that any start reached. Other isomers weren't searched for, and may lie lower. Thresholds of attachment aren't checked against measurements."], "members": [{"member": "e⁻ + RuHCl3 → RuCl3 + H⁻ (X = H)", "note": "The methods disagree on the spin of RuHCl3: the triplet is lower in PBE0-D3(BJ) and r²SCAN-D4, by up to 0.04 eV. The relaxed RuHCl3 is taken as the singlet in every method.", "ωB97M-V": 1.57, "PBE0-D3(BJ)": 1.63, "r²SCAN-D4": 1.63, "B2GP-PLYP-D3(BJ)": 1.91, "CCSD(T)": 1.66}, {"member": "e⁻ + RuMeCl3 → RuCl3 + CH3⁻ (X = Me)", "note": "The methods disagree on the spin of RuMeCl3: the triplet is lower in r²SCAN-D4, by up to 0.02 eV. The relaxed RuMeCl3 is taken as the singlet in every method.", "ωB97M-V": 1.99, "PBE0-D3(BJ)": 2.06, "r²SCAN-D4": 2.06, "B2GP-PLYP-D3(BJ)": 2.24, "CCSD(T)": 2.01}, {"member": "e⁻ + RuFCl3 → RuCl3 + F⁻ (X = F)", "note": "The methods disagree on the spin of RuFCl3: the quintet is lower in PBE0-D3(BJ) and r²SCAN-D4, by up to 0.18 eV. The relaxed RuFCl3 is taken as the singlet in every method.", "ωB97M-V": -0.1, "PBE0-D3(BJ)": -0.1, "r²SCAN-D4": 0.08, "B2GP-PLYP-D3(BJ)": -0.06, "CCSD(T)": -0.16}, {"member": "e⁻ + RuCl4 → RuCl3 + Cl⁻ (X = Cl)", "note": "The methods disagree on the spin of RuCl4: the quintet is lower in r²SCAN-D4, by up to 0.03 eV. The relaxed RuCl4 is taken as the singlet in every method.", "ωB97M-V": -1.19, "PBE0-D3(BJ)": -1.08, "r²SCAN-D4": -0.96, "B2GP-PLYP-D3(BJ)": -0.89, "CCSD(T)": -1.13}, {"member": "e⁻ + RuCl3Br → RuCl3 + Br⁻ (X = Br)", "note": "The methods disagree on the spin of RuCl3Br: the quintet is lower in r²SCAN-D4, by up to 0.02 eV. The relaxed RuCl3Br is taken as the singlet in every method.", "ωB97M-V": -1.41, "PBE0-D3(BJ)": -1.28, "r²SCAN-D4": -1.17, "B2GP-PLYP-D3(BJ)": -1.0, "CCSD(T)": -1.32}, {"member": "e⁻ + RuCl3(NH2) → RuCl3 + NH2⁻ (X = NH2, amido)", "ωB97M-V": 1.79, "PBE0-D3(BJ)": 1.85, "r²SCAN-D4": 1.85, "B2GP-PLYP-D3(BJ)": 2.04, "CCSD(T)": 1.82}, {"member": "e⁻ + RuCl3(OH) → RuCl3 + OH⁻ (X = OH, hydroxo)", "ωB97M-V": 0.88, "PBE0-D3(BJ)": 0.93, "r²SCAN-D4": 1.03, "B2GP-PLYP-D3(BJ)": 1.03, "CCSD(T)": 0.88}], "agreement": {"margin": 0.05, "all methods": {"on_each_member's_sign": {"agree": 6, "disagree": 1}, "on_each_pair's_order": {"agree": 21, "disagree": 0}}, "PBE0-D3(BJ) against ωB97M-V": {"on_each_member's_sign": {"agree": 7, "disagree": 0}, "on_each_pair's_order": {"agree": 21, "disagree": 0}, "mean_difference": 0.0686, "mean_absolute_difference_as_percent_of_the_mean_size": 5.4, "mean_absolute_difference_in_changes_between_members_as_percent_of_their_mean_size": 2.9}, "r²SCAN-D4 against ωB97M-V": {"on_each_member's_sign": {"agree": 6, "disagree": 1}, "on_each_pair's_order": {"agree": 21, "disagree": 0}, "mean_difference": 0.141, "mean_absolute_difference_as_percent_of_the_mean_size": 11.1, "mean_absolute_difference_in_changes_between_members_as_percent_of_their_mean_size": 5.6}, "B2GP-PLYP-D3(BJ) against ωB97M-V": {"on_each_member's_sign": {"agree": 7, "disagree": 0}, "on_each_pair's_order": {"agree": 21, "disagree": 0}, "mean_difference": 0.249, "mean_absolute_difference_as_percent_of_the_mean_size": 19.5, "mean_absolute_difference_in_changes_between_members_as_percent_of_their_mean_size": 8.6}, "CCSD(T) against ωB97M-V": {"on_each_member's_sign": {"agree": 7, "disagree": 0}, "on_each_pair's_order": {"agree": 21, "disagree": 0}, "mean_difference": 0.0329, "mean_absolute_difference_as_percent_of_the_mean_size": 3.9, "mean_absolute_difference_in_changes_between_members_as_percent_of_their_mean_size": 3.8}}}, {"quantity": "the threshold at 0 K of dissociative ionisation, in eV", "methods_and_checks": ["A threshold is the least energy that an electron has to bring for the parts at rest, with no barrier or resonance calculated, and a negative one means that the step gives out energy. Single points in PySCF, in a triple-zeta basis with diffuse functions (quadruple zeta for CCSD(T)), on ωB97X-D3(BJ) structures, with a shared spin–orbit shift and, unless the value is vertical, zero-point energy. A member may never have been made. Each ion has the lowest form that any start reached. Other isomers weren't searched for, and may lie lower. The check that follows covers only the members that are marked as within it. On 16 measured thresholds of dissociative ionisation (of halomethanes, three hydrides and three carbonyls), ωB97M-V is off by a mean of 0.25 eV (2.1%), which passes the limit of 3% that was set beforehand, as do its trends."], "members": [{"member": "e⁻ + RuHCl3 → RuCl3⁺ + H + 2 e⁻ (X = H)", "note": "The methods disagree on the spin of RuHCl3: the triplet is lower in PBE0-D3(BJ) and r²SCAN-D4, by up to 0.04 eV. The relaxed RuHCl3 is taken as the singlet in every method.", "ωB97M-V": 12.03, "PBE0-D3(BJ)": 11.7, "r²SCAN-D4": 11.56, "B2GP-PLYP-D3(BJ)": 11.71, "CCSD(T)": 11.9}, {"member": "e⁻ + RuMeCl3 → RuCl3⁺ + CH3 + 2 e⁻ (X = Me)", "note": "The methods disagree on the spin of RuMeCl3: the triplet is lower in r²SCAN-D4, by up to 0.02 eV. The relaxed RuMeCl3 is taken as the singlet in every method.", "ωB97M-V": 11.75, "PBE0-D3(BJ)": 11.47, "r²SCAN-D4": 11.18, "B2GP-PLYP-D3(BJ)": 11.49, "CCSD(T)": 11.57}, {"member": "e⁻ + RuFCl3 → RuCl3⁺ + F + 2 e⁻ (X = F)", "note": "The methods disagree on the spin of RuFCl3: the quintet is lower in PBE0-D3(BJ) and r²SCAN-D4, by up to 0.18 eV. The relaxed RuFCl3 is taken as the singlet in every method.", "ωB97M-V": 12.93, "PBE0-D3(BJ)": 12.61, "r²SCAN-D4": 12.62, "B2GP-PLYP-D3(BJ)": 12.59, "CCSD(T)": 12.69}, {"member": "e⁻ + RuCl4 → RuCl3⁺ + Cl + 2 e⁻ (X = Cl)", "note": "The methods disagree on the spin of RuCl4: the quintet is lower in r²SCAN-D4, by up to 0.03 eV. The relaxed RuCl4 is taken as the singlet in every method.", "ωB97M-V": 12.09, "PBE0-D3(BJ)": 11.92, "r²SCAN-D4": 11.86, "B2GP-PLYP-D3(BJ)": 11.91, "CCSD(T)": 11.91}, {"member": "e⁻ + RuCl3Br → RuCl3⁺ + Br + 2 e⁻ (X = Br)", "note": "The methods disagree on the spin of RuCl3Br: the quintet is lower in r²SCAN-D4, by up to 0.02 eV. The relaxed RuCl3Br is taken as the singlet in every method.", "ωB97M-V": 11.52, "PBE0-D3(BJ)": 11.47, "r²SCAN-D4": 11.41, "B2GP-PLYP-D3(BJ)": 11.53, "CCSD(T)": 11.45}, {"member": "e⁻ + RuCl3(NH2) → RuCl3⁺ + NH2 + 2 e⁻ (X = NH2, amido)", "ωB97M-V": 12.16, "PBE0-D3(BJ)": 11.88, "r²SCAN-D4": 11.64, "B2GP-PLYP-D3(BJ)": 11.98, "CCSD(T)": 12.05}, {"member": "e⁻ + RuCl3(OH) → RuCl3⁺ + OH + 2 e⁻ (X = OH, hydroxo)", "ωB97M-V": 12.29, "PBE0-D3(BJ)": 11.99, "r²SCAN-D4": 11.89, "B2GP-PLYP-D3(BJ)": 12.06, "CCSD(T)": 12.17}], "agreement": {"margin": 0.05, "all methods": {"on_each_member's_sign": {"agree": 7, "disagree": 0}, "on_each_pair's_order": {"agree": 17, "disagree": 2, "too_close_to_tell": 2}}, "PBE0-D3(BJ) against ωB97M-V": {"on_each_member's_sign": {"agree": 7, "disagree": 0}, "on_each_pair's_order": {"agree": 19, "disagree": 0, "too_close_to_tell": 2}, "mean_difference": -0.247, "mean_absolute_difference_as_percent_of_the_mean_size": 2.0, "mean_absolute_difference_in_changes_between_members_as_percent_of_their_mean_size": 21.3}, "r²SCAN-D4 against ωB97M-V": {"on_each_member's_sign": {"agree": 7, "disagree": 0}, "on_each_pair's_order": {"agree": 18, "disagree": 2, "too_close_to_tell": 1}, "mean_difference": -0.373, "mean_absolute_difference_as_percent_of_the_mean_size": 3.1, "mean_absolute_difference_in_changes_between_members_as_percent_of_their_mean_size": 39.0}, "B2GP-PLYP-D3(BJ) against ωB97M-V": {"on_each_member's_sign": {"agree": 7, "disagree": 0}, "on_each_pair's_order": {"agree": 20, "disagree": 0, "too_close_to_tell": 1}, "mean_difference": -0.214, "mean_absolute_difference_as_percent_of_the_mean_size": 1.8, "mean_absolute_difference_in_changes_between_members_as_percent_of_their_mean_size": 25.9}, "CCSD(T) against ωB97M-V": {"on_each_member's_sign": {"agree": 7, "disagree": 0}, "on_each_pair's_order": {"agree": 20, "disagree": 0, "too_close_to_tell": 1}, "mean_difference": -0.147, "mean_absolute_difference_as_percent_of_the_mean_size": 1.2, "mean_absolute_difference_in_changes_between_members_as_percent_of_their_mean_size": 13.1}}}, {"quantity": "the threshold at 0 K of dissociative attachment, with the electron on what remains, in eV", "methods_and_checks": ["A threshold is the least energy that an electron has to bring for the parts at rest, with no barrier or resonance calculated, and a negative one means that the step gives out energy. Single points in PySCF, in a triple-zeta basis with diffuse functions (quadruple zeta for CCSD(T)), on ωB97X-D3(BJ) structures, with a shared spin–orbit shift and, unless the value is vertical, zero-point energy. A member may never have been made. Each ion has the lowest form that any start reached. Other isomers weren't searched for, and may lie lower. Thresholds of attachment aren't checked against measurements."], "members": [{"member": "e⁻ + RuHCl3 → RuCl3⁻ + H (X = H)", "note": "The methods disagree on the spin of RuHCl3: the triplet is lower in PBE0-D3(BJ) and r²SCAN-D4, by up to 0.04 eV. The relaxed RuHCl3 is taken as the singlet in every method. CCSD(T) is unsure, since its triples move it by 0.63 eV for this value.", "ωB97M-V": -1.54, "PBE0-D3(BJ)": -1.37, "r²SCAN-D4": -1.07, "B2GP-PLYP-D3(BJ)": -1.24, "CCSD(T)": -1.44}, {"member": "e⁻ + RuMeCl3 → RuCl3⁻ + CH3 (X = Me)", "note": "The methods disagree on the spin of RuMeCl3: the triplet is lower in r²SCAN-D4, by up to 0.02 eV. The relaxed RuMeCl3 is taken as the singlet in every method. CCSD(T) is unsure, since its triples move it by 0.71 eV for this value.", "ωB97M-V": -1.82, "PBE0-D3(BJ)": -1.6, "r²SCAN-D4": -1.45, "B2GP-PLYP-D3(BJ)": -1.47, "CCSD(T)": -1.76}, {"member": "e⁻ + RuFCl3 → RuCl3⁻ + F (X = F)", "note": "The methods disagree on the spin of RuFCl3: the quintet is lower in PBE0-D3(BJ) and r²SCAN-D4, by up to 0.18 eV. The relaxed RuFCl3 is taken as the singlet in every method. CCSD(T) is unsure, since its triples move it by 0.82 eV for this value.", "ωB97M-V": -0.63, "PBE0-D3(BJ)": -0.46, "r²SCAN-D4": -0.01, "B2GP-PLYP-D3(BJ)": -0.37, "CCSD(T)": -0.64}, {"member": "e⁻ + RuCl4 → RuCl3⁻ + Cl (X = Cl)", "note": "The methods disagree on the spin of RuCl4: the quintet is lower in r²SCAN-D4, by up to 0.03 eV. The relaxed RuCl4 is taken as the singlet in every method. CCSD(T) is unsure, since its triples move it by 0.84 eV for this value.", "ωB97M-V": -1.47, "PBE0-D3(BJ)": -1.15, "r²SCAN-D4": -0.76, "B2GP-PLYP-D3(BJ)": -1.04, "CCSD(T)": -1.42}, {"member": "e⁻ + RuCl3Br → RuCl3⁻ + Br (X = Br)", "note": "The methods disagree on the spin of RuCl3Br: the quintet is lower in r²SCAN-D4, by up to 0.02 eV. The relaxed RuCl3Br is taken as the singlet in every method. CCSD(T) is unsure, since its triples move it by 0.85 eV for this value.", "ωB97M-V": -2.04, "PBE0-D3(BJ)": -1.6, "r²SCAN-D4": -1.22, "B2GP-PLYP-D3(BJ)": -1.43, "CCSD(T)": -1.88}, {"member": "e⁻ + RuCl3(NH2) → RuCl3⁻ + NH2 (X = NH2, amido)", "note": "CCSD(T) is unsure, since its triples move it by 0.82 eV for this value.", "ωB97M-V": -1.41, "PBE0-D3(BJ)": -1.19, "r²SCAN-D4": -0.99, "B2GP-PLYP-D3(BJ)": -0.98, "CCSD(T)": -1.28}, {"member": "e⁻ + RuCl3(OH) → RuCl3⁻ + OH (X = OH, hydroxo)", "note": "CCSD(T) is unsure, since its triples move it by 0.86 eV for this value.", "ωB97M-V": -1.28, "PBE0-D3(BJ)": -1.08, "r²SCAN-D4": -0.73, "B2GP-PLYP-D3(BJ)": -0.89, "CCSD(T)": -1.16}], "agreement": {"margin": 0.05, "all methods": {"on_each_member's_sign": {"agree": 6, "disagree": 0, "too_close_to_tell": 1}, "on_each_pair's_order": {"agree": 17, "disagree": 2, "too_close_to_tell": 2}}, "PBE0-D3(BJ) against ωB97M-V": {"on_each_member's_sign": {"agree": 7, "disagree": 0}, "on_each_pair's_order": {"agree": 19, "disagree": 0, "too_close_to_tell": 2}, "mean_difference": 0.249, "mean_absolute_difference_as_percent_of_the_mean_size": 17.1, "mean_absolute_difference_in_changes_between_members_as_percent_of_their_mean_size": 20.8}, "r²SCAN-D4 against ωB97M-V": {"on_each_member's_sign": {"agree": 6, "disagree": 0, "too_close_to_tell": 1}, "on_each_pair's_order": {"agree": 18, "disagree": 2, "too_close_to_tell": 1}, "mean_difference": 0.566, "mean_absolute_difference_as_percent_of_the_mean_size": 38.9, "mean_absolute_difference_in_changes_between_members_as_percent_of_their_mean_size": 38.2}, "B2GP-PLYP-D3(BJ) against ωB97M-V": {"on_each_member's_sign": {"agree": 7, "disagree": 0}, "on_each_pair's_order": {"agree": 20, "disagree": 0, "too_close_to_tell": 1}, "mean_difference": 0.396, "mean_absolute_difference_as_percent_of_the_mean_size": 27.2, "mean_absolute_difference_in_changes_between_members_as_percent_of_their_mean_size": 25.6}, "CCSD(T) against ωB97M-V": {"on_each_member's_sign": {"agree": 7, "disagree": 0}, "on_each_pair's_order": {"agree": 20, "disagree": 0, "too_close_to_tell": 1}, "mean_difference": 0.0871, "mean_absolute_difference_as_percent_of_the_mean_size": 6.2, "mean_absolute_difference_in_changes_between_members_as_percent_of_their_mean_size": 13.4}}}]}